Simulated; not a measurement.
{"material": "amorphous Lu₀.₆Si₀.₄O₁.₇ on 4H-SiC", "family": "amorphous insulators on GaN and silicon carbide", "design": {"channel": "4H-SiC", "host": "Lu", "guest": "Si", "share": 0.4, "nitrogen": 0}, "what": "one cell of amorphous Lu₀.₆Si₀.₄O₁.₇", "formula": "Lu24O68Si16", "method": "Quenched from the melt with the learned potential PET-MAD, which also gave the vibrations, and relaxed with its cell in r²SCAN (our DFT code). The gap with vibrations is from one snapshot, so its difference from the gap at rest is noisy. A gap is at Γ. It passes over one filled level for every 20 anions, and up to as many empty ones that are spread over fewer than ten atoms. The optical permittivity is from r²SCAN in VASP.", "check_against_measurements": {"summary": "Barriers for holes were compared with 18 photoemission values from three groups, mostly of simple oxides on GaN. A change of insulator within one group's values was 0.63 eV off, against 1.03 eV for predicting no change, but among the metal oxides alone it was hardly better than predicting no change. Barriers for electrons failed the same check (1.6 eV off, no better than no change), and oxynitrides, the interface's own dipole and the other properties are unchecked.", "properties": {"barrier for holes": {"bar": "missed, with an error in a change of 0.63 eV, where 0.5 was allowed and predicting no change gives 1.03", "least_change_taken_as_resolved": "0.65 eV"}}, "failed": {"barrier for electrons": "an error in a change of 1.63 eV, against a bar of 0.50 and 1.60 for predicting no change"}}, "known_limit": "Against 12 measured cases on GaN and SiC, ten of this method's conduction edges were within about 0.8 eV, as often high as low. MgO's was about 3 eV too low, and that of an oxide of Al and Ti 1.5 eV too high. So a change in the barrier for electrons between insulators was no better than predicting none.", "caveats": ["By our own rule, a cell is partly crystallised if its cations' strongest Bragg peak is over half a perfect crystal's. Glassy ones have 0.15 to 0.4 of it, and some lie between.", "The hybrid's gaps of these glasses can miss those of real films by about 2 eV either way. Silica's is 9.9 eV against a measured 8.9 (Afanas'ev and Stesmans, 2000), and MgO's barriers on GaN are 2.3 eV for holes and 0.1 for electrons, against a measured 1.2 and 2.8 (Supardan and colleagues, 2019)."], "quench_ps": 13.8, "partly_crystallised": false, "density_g_cm3": 6.486, "optical_permittivity_zz": 3.046, "gap_ev": {"r2scan": 4.056, "hse06": 5.204, "dielectric_dependent_pbe0": 6.689, "dielectric_dependent_pbe0_with_vibrations": 6.381}, "cations": {"Lu": {"anions_around": 6.25, "median_bond_angstrom": 2.258}, "Si": {"anions_around": 4.0, "median_bond_angstrom": 1.628}}, "largest_force_left_ev_angstrom": 0.054, "structure_from_learned_potential": {"lattice_angstrom": [[11.408, 0.0, 0.0], [0.0, 11.408, 0.0], [0.0, 0.0, 11.408]], "sites_fractional": [["Si", 0.7979, 0.6549, 0.1482], ["Lu", 0.2575, 0.8851, 0.3443], ["Si", 0.0802, 0.6574, 0.8199], ["O", 0.5565, 0.5398, 0.5218], ["Lu", 0.2131, 0.756, 0.6293], ["O", 0.6499, 0.7726, 0.4296], ["Lu", 0.9799, 0.4946, 0.9876], ["Si", 0.7843, 0.0737, 0.325], ["O", 0.5802, 0.4353, 0.9818], ["O", 0.285, 0.718, 0.0622], ["O", 0.5114, 0.7778, 0.8308], ["Si", 0.6604, 0.1323, 0.8692], ["O", 0.7266, 0.6208, 0.8189], ["O", 0.8585, 0.5307, 0.6416], ["O", 0.7974, 0.4356, 0.3845], ["O", 0.1532, 0.5784, 0.9224], ["Si", 0.4414, 0.9872, 0.108], ["O", 0.9267, 0.3296, 0.1102], ["Lu", 0.8197, 0.7949, 0.8516], ["Si", 0.2161, 0.5972, 0.0571], ["Lu", 0.0488, 0.6783, 0.3185], ["Lu", 0.9568, 0.3608, 0.3107], ["O", 0.3839, 0.967, 0.9765], ["O", 0.2275, 0.7096, 0.4396], ["Si", 0.9752, 0.2216, 0.5738], ["O", 0.8476, 0.9062, 0.9998], ["O", 0.489, 0.1228, 0.1105], ["Lu", 0.482, 0.978, 0.7989], ["Lu", 0.208, 0.3571, 0.3764], ["O", 0.0964, 0.8521, 0.273], ["O", 0.782, 0.0238, 0.4584], ["O", 0.1144, 0.7913, 0.8042], ["O", 0.0452, 0.2713, 0.4515], ["O", 0.735, 0.637, 0.2731], ["O", 0.7043, 0.1845, 0.9976], ["Si", 0.3142, 0.3316, 0.6489], ["O", 0.2906, 0.2366, 0.9858], ["Lu", 0.92, 0.8972, 0.5391], ["O", 0.0532, 0.4959, 0.396], ["Lu", 0.4674, 0.2806, 0.0027], ["Si", 0.0521, 0.2628, 0.0951], ["O", 0.52, 0.1684, 0.8546], ["O", 0.0993, 0.883, 0.5813], ["O", 0.4304, 0.7458, 0.598], ["O", 0.2412, 0.4114, 0.5583], ["Si", 0.3958, 0.4828, 0.1994], ["Lu", 0.0318, 0.4662, 0.5881], ["O", 0.9991, 0.0835, 0.5917], ["O", 0.55, 0.9001, 0.1329], ["O", 0.6554, 0.0742, 0.2663], ["O", 0.8578, 0.0025, 0.2279], ["Lu", 0.9871, 0.9046, 0.1244], ["O", 0.5033, 0.5708, 0.7465], ["O", 0.9163, 0.7294, 0.1674], ["O", 0.4314, 0.8038, 0.3555], ["O", 0.649, 0.9905, 0.8991], ["O", 0.6649, 0.328, 0.2222], ["O", 0.312, 0.6812, 0.7815], ["O", 0.317, 0.189, 0.6089], ["O", 0.1032, 0.6003, 0.692], ["O", 0.8289, 0.5295, 0.0908], ["Lu", 0.693, 0.1484, 0.5858], ["O", 0.8261, 0.2152, 0.327], ["O", 0.165, 0.1266, 0.8409], ["Lu", 0.2674, 0.8227, 0.9095], ["Lu", 0.1689, 0.036, 0.6624], ["Lu", 0.7131, 0.004, 0.0827], ["O", 0.7375, 0.1668, 0.7612], ["O", 0.8394, 0.4269, 0.8693], ["O", 0.3141, 0.4956, 0.3171], ["O", 0.9505, 0.65, 0.877], ["O", 0.9185, 0.7224, 0.446], ["O", 0.4512, 0.3693, 0.6494], ["Lu", 0.7623, 0.6233, 0.4611], ["Si", 0.1968, 0.2583, 0.8798], ["Lu", 0.5868, 0.6137, 0.9343], ["Si", 0.548, 0.4741, 0.6463], ["O", 0.6235, 0.2683, 0.4391], ["O", 0.4798, 0.0707, 0.4457], ["O", 0.0534, 0.1234, 0.0945], ["O", 0.839, 0.8502, 0.6876], ["O", 0.1335, 0.9071, 0.0081], ["O", 0.4395, 0.3493, 0.1859], ["O", 0.1209, 0.3114, 0.2104], ["O", 0.1018, 0.5721, 0.1379], ["O", 0.3391, 0.225, 0.3814], ["Lu", 0.5827, 0.7497, 0.2481], ["Lu", 0.2165, 0.0602, 0.0354], ["Lu", 0.5343, 0.8901, 0.5042], ["Si", 0.3533, 0.1245, 0.4799], ["O", 0.0911, 0.3219, 0.9629], ["O", 0.8407, 0.2552, 0.5577], ["O", 0.3073, 0.9236, 0.7357], ["O", 0.3195, 0.4982, 0.0773], ["O", 0.0388, 0.3025, 0.6727], ["O", 0.5787, 0.9969, 0.6459], ["Lu", 0.5135, 0.2016, 0.2889], ["Lu", 0.7409, 0.3628, 0.0475], ["O", 0.485, 0.5909, 0.2297], ["O", 0.6679, 0.4262, 0.7039], ["Lu", 0.4006, 0.6303, 0.4243], ["Si", 0.7219, 0.3205, 0.3527], ["Si", 0.4415, 0.6999, 0.7338], ["Si", 0.7825, 0.4984, 0.7584], ["O", 0.2601, 0.0187, 0.4807], ["O", 0.3254, 0.9882, 0.1919], ["O", 0.6891, 0.7083, 0.0664], ["O", 0.2604, 0.3386, 0.7813]]}, "structure_after_r2scan": {"lattice_angstrom": [[11.996, -0.071, -0.013], [-0.071, 11.045, 0.132], [-0.013, 0.132, 11.086]], "sites_fractional": [["Si", 0.7908, 0.662, 0.1539], ["Lu", 0.253, 0.8666, 0.3427], ["Si", 0.0637, 0.6798, 0.8234], ["O", 0.5515, 0.5329, 0.531], ["Lu", 0.2148, 0.7513, 0.6348], ["O", 0.6413, 0.7798, 0.4306], ["Lu", 0.9657, 0.5057, 0.9894], ["Si", 0.7871, 0.072, 0.3217], ["O", 0.5944, 0.4207, 0.9734], ["O", 0.2613, 0.7178, 0.0851], ["O", 0.4958, 0.7679, 0.8496], ["Si", 0.6718, 0.114, 0.8745], ["O", 0.7146, 0.6261, 0.8311], ["O", 0.8287, 0.547, 0.6448], ["O", 0.8103, 0.4417, 0.3875], ["O", 0.1307, 0.5944, 0.9284], ["Si", 0.4391, 0.9865, 0.1135], ["O", 0.9325, 0.331, 0.103], ["Lu", 0.8004, 0.8104, 0.8512], ["Si", 0.196, 0.5942, 0.0645], ["Lu", 0.0357, 0.6759, 0.3157], ["Lu", 0.9633, 0.3508, 0.3116], ["O", 0.3835, 0.9705, 0.9784], ["O", 0.2226, 0.6945, 0.4484], ["Si", 0.9933, 0.2268, 0.566], ["O", 0.8594, 0.9144, 0.9954], ["O", 0.4869, 0.1248, 0.1167], ["Lu", 0.4856, 0.9687, 0.7988], ["Lu", 0.2098, 0.3684, 0.3698], ["O", 0.0916, 0.8534, 0.2768], ["O", 0.8027, 0.0219, 0.4585], ["O", 0.1204, 0.8092, 0.8055], ["O", 0.061, 0.2456, 0.4328], ["O", 0.7195, 0.6352, 0.2752], ["O", 0.7093, 0.1617, 0.0087], ["Si", 0.327, 0.3358, 0.6416], ["O", 0.2984, 0.2462, 0.9747], ["Lu", 0.9364, 0.8994, 0.5378], ["O", 0.0567, 0.4908, 0.4], ["Lu", 0.4728, 0.2746, 0.9868], ["Si", 0.055, 0.2686, 0.0878], ["O", 0.5398, 0.1522, 0.8544], ["O", 0.1088, 0.8801, 0.5717], ["O", 0.4244, 0.7366, 0.6107], ["O", 0.2922, 0.4344, 0.5391], ["Si", 0.3945, 0.4867, 0.1674], ["Lu", 0.9908, 0.5003, 0.5829], ["O", 0.0124, 0.0878, 0.6085], ["O", 0.5396, 0.8949, 0.1396], ["O", 0.6607, 0.0676, 0.2709], ["O", 0.8576, 0.0002, 0.2242], ["Lu", 0.9924, 0.9198, 0.1186], ["O", 0.4962, 0.5576, 0.763], ["O", 0.9077, 0.7311, 0.1781], ["O", 0.4228, 0.7756, 0.3583], ["O", 0.6575, 0.9644, 0.8966], ["O", 0.6652, 0.3398, 0.2286], ["O", 0.3046, 0.6676, 0.7947], ["O", 0.3118, 0.193, 0.5955], ["O", 0.0822, 0.6158, 0.6944], ["O", 0.8152, 0.5348, 0.0896], ["Lu", 0.7191, 0.1389, 0.5898], ["O", 0.8249, 0.2187, 0.3166], ["O", 0.1714, 0.1319, 0.8371], ["Lu", 0.2662, 0.8227, 0.9199], ["Lu", 0.1781, 0.0337, 0.6631], ["Lu", 0.7159, 0.9722, 0.0907], ["O", 0.7526, 0.1567, 0.7706], ["O", 0.8361, 0.4291, 0.8711], ["O", 0.3369, 0.5036, 0.2992], ["O", 0.9395, 0.6721, 0.878], ["O", 0.9165, 0.7058, 0.457], ["O", 0.4599, 0.349, 0.6677], ["Lu", 0.7514, 0.6304, 0.4671], ["Si", 0.2018, 0.2682, 0.8727], ["Lu", 0.5816, 0.6116, 0.9599], ["Si", 0.5465, 0.464, 0.6605], ["O", 0.6426, 0.2646, 0.4488], ["O", 0.473, 0.0745, 0.4386], ["O", 0.0583, 0.124, 0.0945], ["O", 0.8456, 0.8618, 0.6842], ["O", 0.1426, 0.9168, 0.014], ["O", 0.4457, 0.3531, 0.1648], ["O", 0.1221, 0.3182, 0.2042], ["O", 0.0864, 0.5655, 0.1474], ["O", 0.3387, 0.232, 0.363], ["Lu", 0.5662, 0.7374, 0.2492], ["Lu", 0.2244, 0.0713, 0.0477], ["Lu", 0.5208, 0.8864, 0.5026], ["Si", 0.3498, 0.1258, 0.4645], ["O", 0.0977, 0.3286, 0.9545], ["O", 0.863, 0.2565, 0.5494], ["O", 0.3158, 0.9218, 0.7356], ["O", 0.2928, 0.4902, 0.0667], ["O", 0.0487, 0.3332, 0.6468], ["O", 0.5846, 0.9897, 0.6429], ["Lu", 0.5238, 0.211, 0.2895], ["Lu", 0.7439, 0.3515, 0.0478], ["O", 0.4877, 0.5943, 0.1399], ["O", 0.6628, 0.4195, 0.7168], ["Lu", 0.3818, 0.6059, 0.4546], ["Si", 0.7317, 0.3265, 0.3564], ["Si", 0.4301, 0.6862, 0.751], ["Si", 0.7658, 0.5046, 0.7689], ["O", 0.266, 0.0115, 0.4719], ["O", 0.3282, 0.9828, 0.1985], ["O", 0.6967, 0.737, 0.071], ["O", 0.2577, 0.3509, 0.7656]]}, "run_times": ["r²SCAN and HSE06 on the channel's crystal in our DFT code (8 atoms): 8 s on 16 vCPUs (Intel Xeon).", "melt, quench and vibrations of the glass with PET-MAD, 6 runs (108 atoms): 1,813 to 1,977 s each on 4 vCPUs (AMD EPYC, Intel Xeon).", "r²SCAN relaxation of the glass in our DFT code, 6 runs (108 atoms): 291 to 791 s each on 16 vCPUs (AMD EPYC).", "levels of the glass in our DFT code, once with HSE06 and twice with dielectric-dependent PBE0, 6 runs (108 atoms): 370 to 721 s each on 16 vCPUs (AMD EPYC, Intel Xeon).", "melt and quench of the insulator on the channel with PET-MAD, 10 runs (280 atoms): 692 to 1,632 s each on 16 vCPUs (AMD EPYC, Intel Xeon).", "r²SCAN relaxation of the stack in our DFT code, 10 runs (376 atoms): 277 to 539 s each on 16 vCPUs (AMD EPYC, Intel Xeon)."]}